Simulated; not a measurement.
{"formula": "PrPtSn", "space_group": "Pnma", "property": "electron–phonon coupling and superconductivity", "method": {"name": "Harmonic phonons and their coupling to the electrons by linear response in r²SCAN, without spin–orbit coupling, and then the isotropic Eliashberg equations, with an assumed μ* of 0.13, the conventional value (arXiv:cond-mat/9604124), which we take at the phonons' root mean square energy", "program": "our DFT code", "known_error": "In our tests on 39 superconductors it gave 0.3 to 5.5 times the measured transition temperature, and typically 1.3 times, on 20 its λ was typically 1.5 times the value inferred from experiment, and a few metals that hardly superconduct, or don't, got transitions of up to 12 K, but no crystal in those tests has 4f moments."}, "notes": ["The mesh of phonons stands for a supercell 11 Å wide. The electrons' smearing of 0.4 eV, with which the phonons were calculated, can hide a weak charge-density wave. For the sums over the Fermi surface, the phonons and their coupling were interpolated onto a much denser mesh.", "The 4f moments of Pr, which would break the pairs and could remove any transition, are left out. Spin–orbit coupling is left out, which may matter with Pt.", "Our own script gets the gap at 0 K, which is Δ and not 2Δ, from the isotropic transition by Mitrović's fit, the coherence length from that gap, and the penetration depth from λ and the plasma energy, as means over directions for a crystal without defects.", "The remaining notes are on the crystal's structure and ground state.", "Pr is calculated as trivalent, with its 4f electrons held in the core, so their moment and levels are left out. Its PAW file is pslibrary's, regenerated with an added f projector that was set by agreement with VASP.", "The ground state's values with spin–orbit coupling are our DFT code's without it, plus the changes that VASP finds in r²SCAN, since our DFT code can't add it with our PAW files that hold 4f electrons in the core."], "caution": "Some of these results are doubtful; see the notes after them.", "structure": {"cell": {"a": 7.531, "b": 4.648, "c": 8.08}, "sites": [["Pr", "4c", 0.0132, 0.25, 0.1951], ["Pt", "4c", 0.2927, 0.25, 0.9093], ["Sn", "4c", 0.1761, 0.25, 0.5842]], "relaxed_in": "r²SCAN", "starting_structure": "a calculated one from the Materials Project"}, "values": {"electron_phonon_coupling_lambda": 0.5, "lambda_by_the_element_that_moves": {"Pr": 0.17, "Pt": 0.21, "Sn": 0.12}, "three_lowest_branches_share_of_lambda_percent": 16, "most_strongly_coupled_share_of_the_zone_that_gives_half_of_lambda_percent": 46, "superconducting_temperature_without_4f_moments_K": 0.7, "superconducting_temperature_at_other_mu_star_without_4f_moments_K": {"0.10": 1.2, "0.16": 0.35}, "superconducting_temperature_anisotropic_without_4f_moments_K": 0.74, "superconducting_temperature_by_mcmillans_formula_without_4f_moments_K": 0.78, "superconducting_temperature_by_allen_and_dynes_formula_without_4f_moments_K": 0.8, "superconducting_gap_without_4f_moments_meV": 0.11, "london_penetration_depth_without_4f_moments_nm": 71, "coherence_length_without_4f_moments_nm": 580, "sommerfeld_coefficient_with_phonon_enhancement_mJ_per_K2_per_mol_of_formula_units": 5.7, "states_of_both_spins_at_fermi_level_per_eV_per_atom": 0.54, "plasma_energy_eV": 3.4, "root_mean_square_fermi_speed_1e6_m_per_s": 0.44, "coupling_weighted_logarithmic_mean_phonon_energy_meV": 9.5, "coupling_weighted_root_mean_square_phonon_energy_meV": 11, "lambda_times_mean_square_phonon_energy_meV2": 60, "phonon_energy_below_which_half_of_lambda_lies_meV": 9.2, "highest_phonon_energy_meV": 22}, "ground_state": {"method": "r²SCAN", "program": "our DFT code", "energy_above_hull_meV_per_atom": 0, "magnetic_order_without_4f_moments": "none"}, "notes_on_the_results": {"notes": ["The anisotropic transition temperature is from equations that let the gap vary over the Fermi surface, and follow the density of states away from the Fermi level. At a quarter of that temperature, the middle 90% of the states at the Fermi level have gaps of 0.091 to 0.133 meV, a spread of 38% of their mean. With a transition under 1 K, that spread is unsure, and isn't among the values.", "With an eighth of the points on the mesh for the Fermi surface, λ comes out within 1%, and the transition within 0.1 K. The density of states on the mesh for the Fermi surface is 4% below the converged one, so λ is probably about as much too low. The figure that is given for the states at the Fermi level is the converged one, and not the mesh's. The phonons' own mesh wasn't refined. At q = (0, 0, 0.5), q = (0, 0.5, 0.5), q = (0.5, 0, 0), q = (0.5, 0, 0.5), q = (0.5, 0.5, 0) and q = (0.5, 0.5, 0.5) in the reciprocal axes of the cell that is given, where a distortion would double the primitive cell, the phonons are merely interpolated, so an instability there could be missed."]}, "run_times": {"this_property": ["Our DFT code, r²SCAN single point (12 atoms, 45 k-points): 7 s on 4 vCPUs (Intel Xeon).", "Our DFT code, r²SCAN single point (12 atoms, 320 k-points): 14 s on 16 vCPUs (Intel Xeon).", "Our DFT code, r²SCAN relaxation (12 atoms, 144 k-points, 2 steps): 10 s on 16 vCPUs (Intel Xeon).", "Our DFT code, r²SCAN DFPT electron–phonon coupling with its ground state, Boltzmann resistivity and Eliashberg equations (12 atoms, 108 k-points, 4-point q-mesh, 2,048-point fine k- and q-mesh): 1.8 h on 60 vCPUs (Intel Xeon).", "Together these used 109 vCPU-hours."]}}